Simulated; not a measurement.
{"formula": "Ba3TiO5", "space_group": "I4/mcm", "property": "surface energy and band edges", "of": {"face": "(1 0 1)", "termination": "half a plane of O, with O at 0.11 Å and Ba at 1.12 Å beneath it as cut"}, "method": {"name": "r²SCAN on a slab, with HSE06 for the band edges that are marked so", "program": "dft", "known_error": "In our tests on ten faces, ionisation energies were on average 0.4 eV off in HSE06 and 0.8 in r²SCAN, and up to 1.1 and 1.7 too low (MgO), and seven faces' affinities 0.3 and 0.4 eV off on average, and up to 0.9 and 1.2; the surface energy is untested."}, "notes": ["The band edges are the crystal's own, and leave out the face's states in the gap.", "The cut leaves half of one plane on each side, and a face that ends in a whole plane can have very different values.", "The cut breaks 25.5 Ba–O (2.65 to 3.03 Å) bonds per nm², for the two new faces together.", "The slab is bare and stoichiometric. A learned potential (PET-OMat) chose its cut and starting positions, from which r²SCAN relaxed it, with its middle held. A reconstruction may have been missed.", "The remaining notes are on the crystal's structure and ground state.", "In a wide-gap oxide of Ti, V, Nb, Ta, Mo or W, the gap in r²SCAN is typically 0 to 15% below the measured edge of absorption, by our tests."], "caution": "Some of these results are doubtful; see the notes after them.", "values": {"surface_energy_J_per_m2": 0.66, "ionisation_energy_eV": 4.28, "electron_affinity_eV": 1.1, "ionisation_energy_hse06_eV": 4.96, "electron_affinity_hse06_eV": 0.79, "gap_at_face_eV": 3.08, "empty_surface_states_below_conduction_bottom_eV": 0.1, "tensile_surface_stress_averaged_over_directions_N_per_m": 0.2, "outer_atoms_move_out_from_slab_middle_A": {"O": -0.5}}, "structure": {"cell": {"a": 7.31, "c": 11.895}, "sites": [["Ba", "4a", 0, 0, 0.25], ["Ba", "8h", 0.1799, 0.6799, 0], ["Ti", "4b", 0, 0.5, 0.25], ["O", "4c", 0, 0, 0], ["O", "16l", 0.1391, 0.6391, 0.3427]], "relaxed_in": "r²SCAN", "starting_structure": "a calculated one from the Materials Project", "slab": {"atoms": 108, "thickness_A": 18.7, "surface_cell": {"a": 7.88, "b": 13.0, "gamma": 94.8}}}, "ground_state": {"method": "r²SCAN", "program": "dft", "energy_above_hull_meV_per_atom": 0, "magnetic_order": "none"}, "notes_on_the_results": {"notes": ["Relaxing moves O atoms by up to 1.4 Å, so the values are of a face that has rearranged, and may no longer end as it was cut.", "The lowest of the face's empty states lies only 1.20 eV under the vacuum level, and so may reach well outside the face."]}, "run_times": {"this_property": ["The learned potential PET-OMat, first guess at the structure, which DFT may not use (18 atoms): 10 s on 4 vCPUs (AMD EPYC).", "The learned potential PET-OMat, screening and relaxations of candidate slabs, 3 runs (at most 128 atoms): from 2.4 min (1 face) to 15 min (12 faces) on 16 vCPUs (AMD EPYC), summing to 22 min.", "r²SCAN relaxation in a fixed cell, 6 runs (6 k-points, cell with vacuum): from 31 s (54 atoms, 6 steps) to 1.7 min (108 atoms, 8 steps) on 16 vCPUs, summing to 6.9 min.", "r²SCAN single point, 9 runs: from 11 s (36 atoms, 24 k-points) to 49 s (108 atoms, 6 k-points, cell with vacuum) on 16 vCPUs (AMD EPYC), summing to 4.0 min.", "r²SCAN single point, 3 runs: from 14 s (18 atoms, 42 k-points) to 44 s (54 atoms, 4 k-points, cell with vacuum) on 4 vCPUs (AMD EPYC), summing to 80 s.", "r²SCAN single point with band energies, 3 runs (6 k-points, cell with vacuum): from 65 s (90 atoms, bands at 14 k-points) to 2.5 min (108 atoms, bands at 17 k-points) on 16 vCPUs (AMD EPYC), summing to 4.9 min.", "r²SCAN single point with band energies, 2 runs (18 atoms, bands at 1 k-point): 8 s (16 k-points) and 8 s (3×3×3 k-mesh) on 4 vCPUs (AMD EPYC).", "HSE06 single point with band energies (18 atoms, 16 k-points, bands at 2 k-points): 17 s on 16 vCPUs (AMD EPYC).", "HSE06 single point, 2 runs (54 atoms, 4 k-points, cell with vacuum): 37 to 76 min each on 16 vCPUs (AMD EPYC).", "HSE06 single point (72 atoms, 2 k-points, cell with vacuum): 14 min on 32 vCPUs (AMD EPYC).", "Together these used 48 vCPU-hours.", "These runs were for 3 cuts of its faces together."]}}